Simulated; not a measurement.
{"formula": "Na3Sc3SnO8", "space_group": "R-3m", "property": "orbital make-up of the electronic states", "method": {"name": "r²SCAN, with Löwdin's projections of the states", "program": "our DFT code", "known_error": "In our tests on 61 crystals, our DFT code and VASP agreed within 0.05 eV on a centre and 1 point on a share nine times in ten, but another choice of orbitals often changes a share by 10 to 60% of itself, and typically moves a centre by 0.1 eV, or by 0.3 for an early metal's d and 0.7 for a metal's p."}, "notes": ["Our DFT code projects the states on free atoms' orbitals, made orthogonal by Löwdin's method, and our own script averages over energy, so counts and shares are approximate.", "A shell's centre is the mean energy of the middle 80% of its filled states, over all its element's atoms, and its marks are the means around their 10% and 90% points. Its count includes its share of the bonds, so a formally empty shell has one too.", "What a shell has below the lowest energy that is counted, as in the 2s bands of N, O and F, is left out, so its count can be short.", "Energies are from the valence-band top, and states are counted down to −12 eV, or −17 for Sn 5s. A shell may have gaps between its marks, so its centre is a mean and needn't be a level. Weight in a distant band can pull a mark far out, and the centre too.", "The shares of the highest filled and the lowest empty state are means over any states that are degenerate with them. Those within 0.3 eV can differ, since a flatter band nearby can outweigh that state.", "The rest of the states lies in shells that aren't named, such as most elements' outer s, or in no orbital, as between the atoms. Most metals' empty p shells aren't projected on, so their neighbours' counts and shares take in part of that weight.", "The d shell of Sc is wide enough to take in part of the neighbours' states, so its weight in the filled states can be too high.", "These states are calculated without spin–orbit coupling, which would split Sn 5p.", "The remaining notes are on the crystal's structure and ground state.", "The gap in r²SCAN is typically 20 to 30% too narrow, by our tests."], "values": {"filled_shells": {"Sc 3d": {"electrons_per_atom": 1.2, "centre_eV": -1.98, "lower_mark_eV": -3.3, "upper_mark_eV": -0.9}, "Sn 5s": {"electrons_per_atom": 0.6, "centre_eV": -5.42, "lower_mark_eV": -6.1, "upper_mark_eV": -5.3}, "Sn 5p": {"electrons_per_atom": 0.9, "centre_eV": -3.15, "lower_mark_eV": -3.3, "upper_mark_eV": -2.3}, "O 2p": {"electrons_per_atom": 5.1, "centre_eV": -1.43, "lower_mark_eV": -3.1, "upper_mark_eV": -0.2}}, "shares_within_0.3_eV_of_the_valence_band_top_percent": {"O 2p": 96, "Sc 3d": 1, "the rest": 2}, "shares_within_0.3_eV_of_the_conduction_band_bottom_percent": {"Sc 3d": 45, "Sn 5s": 23, "O 2p": 6, "the rest": 26}, "shares_of_the_highest_filled_state_percent": {"O 2p": 97, "the rest": 2}, "shares_of_the_lowest_empty_state_percent": {"Sc 3d": 41, "Sn 5s": 23, "O 2p": 4, "the rest": 32}}, "structure": {"cell": {"a": 6.317, "c": 16.408}, "sites": [["Na", "9d", 0.5, 0, 0.5], ["Sc", "9e", 0.5, 0, 0], ["Sn", "3a", 0, 0, 0], ["O", "6c", 0, 0, 0.2675], ["O", "18h", 0.1619, 0.8381, 0.0661]], "relaxed_in": "r²SCAN", "starting_structure": "a calculated one from the Alexandria database"}, "ground_state": {"method": "r²SCAN", "program": "our DFT code", "energy_above_hull_meV_per_atom": 49, "magnetic_order": "none"}, "run_times": {"this_property": ["Our DFT code, r²SCAN single point with density of states (15 atoms, 5×5×5 k-mesh, 11×11×11 k-mesh for the density of states): 7 s on 16 vCPUs (AMD EPYC)."]}}